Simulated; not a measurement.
{"formula": "Sr3ScHf2As6", "space_group": "C2/m", "property": "relaxed structure and formation energy", "method": {"name": "r²SCAN+rVV10", "program": "dft"}, "notes": ["A learned potential took the relaxation's first steps, and DFT finished it. No distortion of lower symmetry was looked for, except any that an order of spins or orbitals brings, so the crystal may be unstable against one.", "The values with spin–orbit coupling rest on a further run, with no atom moved. All the others leave it out.", "The hull is built from a list of measured and predicted phases of these elements, in the same method. Most of those were relaxed by a learned potential and then loosely by DFT, which in a few left the potential's cell as it was.", "In our tests the cohesive energies of 22 transition metals missed by 0.4 eV per atom on average, and a compound carries its elements' errors in proportion.", "The states at the Fermi level are averaged over about 0.1 eV.", "A label such as Sr1 counts that element's sites, in the structure's order.", "Our list of phases has no other structure of this formula, so none was compared."], "structure": {"cell": {"a": 6.972, "b": 12.072, "c": 7.387, "beta": 108.33}, "sites": [["Sr", "2a", 0, 0, 0], ["Sr", "4g", 0, 0.3346, 0], ["Sc", "2d", 0, 0.5, 0.5], ["Hf", "4h", 0, 0.167, 0.5], ["As", "4i", 0.2324, 0, 0.7096], ["As", "8j", 0.2389, 0.3313, 0.7102]], "relaxed_in": "r²SCAN+rVV10", "before_relaxation": {"source": "a calculated one from the Alexandria database", "space_group": "C2/m", "cell": {"a": 7.006, "b": 12.142, "c": 7.456, "beta": 108.31}, "sites": [["Sr", "2a", 0, 0, 0], ["Sr", "4g", 0, 0.3345, 0], ["Sc", "2d", 0, 0.5, 0.5], ["Hf", "4h", 0, 0.167, 0.5], ["As", "4i", 0.2324, 0, 0.7095], ["As", "8j", 0.2388, 0.3314, 0.71]]}}, "values": {"formation_energy_eV_per_atom": -1.35, "energy_above_hull_meV_per_atom": 27, "cohesive_energy_eV_per_atom": 4.83, "band_gap_eV": 0.0, "states_at_fermi_level_per_eV_per_atom": 0.22, "unenhanced_sommerfeld_coefficient_mJ_per_K2_per_mol_of_atoms": 0.53, "density_g_per_cm3": 6.27, "volume_Å3_per_atom": 24.59, "magnetic_order": "none", "formation_energy_with_spin_orbit_eV_per_atom": -1.351, "band_gap_with_spin_orbit_eV": 0.0, "states_at_fermi_level_with_spin_orbit_per_eV_per_atom": 0.23, "dimensions_of_bonding": 3, "is_polar": false, "nearest_neighbours_Å": {"Hf–As": 2.74, "Sc–As": 2.77, "Sr–As": 3.07}, "neighbours": {"Sr1": "6 As (2 at 3.07 and 4 at 3.10 Å) [SrAs₆ octahedron, angles 81 to 99°]", "Sr2": "6 As (2 at 3.08, 2 at 3.09 and 2 at 3.10 Å) [SrAs₆ octahedron, angles 81 to 100°]", "Sc": "6 As (2 at 2.77 and 4 at 2.78 Å) [ScAs₆ octahedron, angles 86 to 94°]", "Hf": "6 As at 2.74 Å [HfAs₆ octahedron, angles 85 to 94°]", "As1": "2 Hf at 2.74 Å, 1 Sc at 2.77 Å and 3 Sr (1 at 3.07 and 2 at 3.09 Å)", "As2": "2 Hf at 2.74 Å, 1 Sc at 2.78 Å and 3 Sr (1 at 3.08 and 2 at 3.10 Å)"}, "shortest_distances_of_other_pairs_Å": {"Sr–Sr": 3.99}, "lowest_mixture_of_other_formulas": [{"formula": "SrHfAs2", "space_group": "R-3m", "share_of_atoms": 0.667, "formation_energy_eV_per_atom": -1.34, "structure_is_from": "Alexandria"}, {"formula": "ScAs", "space_group": "Fm-3m", "share_of_atoms": 0.167, "formation_energy_eV_per_atom": -1.612, "structure_is_from": "the Materials Project"}, {"formula": "SrAs", "space_group": "P-62m", "share_of_atoms": 0.167, "formation_energy_eV_per_atom": -1.297, "structure_is_from": "the Materials Project"}], "energy_above_that_mixture_meV_per_atom": 27}, "notes_on_the_results": {"notes": ["Through its 6 As, each Sr shares edges with 6 Sr, 2 Sc and 4 Hf, and corners with 2 Sc and 4 Hf. Through its 6 As, Sc shares edges with 6 Sr and 6 Hf, and corners with 6 Sr. Through its 6 As, Hf shares edges with 6 Sr, 3 Sc and 3 Hf, and corners with 6 Sr.", "The formation energy is relative to fcc Sr (ferromagnetic in r²SCAN+rVV10, unlike the real metal; the moments lower that metal by about 8 meV per Sr atom), hcp Sc (ferromagnetic in r²SCAN+rVV10, unlike the real metal; the moments lower that metal by about 40 meV per Sc atom), hcp Hf and grey As.", "No moments survive from a start with parallel spins."], "on_the_method": {"known_error": "On compounds with a large volume per atom in our tests, it missed measured formation enthalpies by 0.06 eV per atom and volumes by 1.7% on average. Its competing phases and elements may have used any of our builds. Put on one zero, their energies agreed within 0.13 meV per atom in nine of ten, but about one magnetic run in fifty ended in another state."}}, "run_times": {"relaxation_and_ground_state": ["The learned potential PET-MAD, first guess at the structure, which DFT may not use (12 atoms): 8 s on 4 vCPUs (Intel Xeon).", "r²SCAN+rVV10 single point (12 atoms, 32 k-points, spin-polarised): 19 s on 4 vCPUs (AMD EPYC).", "r²SCAN+rVV10 single point, 3 runs (12 atoms): from 7 s (5×5×5 k-mesh, light settings) to 20 s (288 k-points) on 16 vCPUs (AMD EPYC), summing to 38 s.", "r²SCAN+rVV10 relaxation (12 atoms, 135 k-points, 4 steps): 19 s on 16 vCPUs (AMD EPYC).", "r²SCAN+rVV10 single point with band energies (12 atoms, 180 k-points, bands at 227 k-points): 24 s on 16 vCPUs (AMD EPYC).", "r²SCAN+rVV10 single point with density of states (12 atoms, 84 k-points, 672-point k-mesh for the density of states): 21 s on 16 vCPUs (AMD EPYC).", "r²SCAN+rVV10+SOC single point with density of states (12 atoms, 84 k-points, 672-point k-mesh for the density of states): 77 s on 16 vCPUs (AMD EPYC).", "Together these used 50 vCPU-minutes."]}}